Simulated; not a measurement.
{"formula": "HgPuO4", "space_group": "P2_1/c", "property": "magnetic ground state among collinear orders", "method": {"name": "r²SCAN", "program": "dft", "known_error": "On compounds of Ce, Yb and the actinides in our tests, it told rightly whether a magnet has a net moment or is an antiferromagnet in 29 of 41, and gave moments to 30 of 43 that have no magnetic order."}, "notes": ["The moments are spins alone, and a site's is that within a sphere whose radius is about 0.4 of its atom's shortest bond.", "A label such as O1 counts that element's sites, in the structure's order.", "The values with spin–orbit coupling rest on a further run, with no atom moved and the spins started along c. All the others leave it out. A small change in an actinide's spin doesn't show that the coupling matters little.", "A partly filled 5f shell has several states in r²SCAN, and a calculation can end in one that is up to 0.1 eV per atom above the lowest, with another gap and another ranking of the magnetic orders.", "The moments on plutonium are the spins alone, without the orbital moment, which opposes the spin and is usually as large or larger. The real moments on plutonium, and their order, may be quite different, or they may vanish.", "r²SCAN puts the filled 5f levels of plutonium too high and the empty ones too low, so the real gap may be much wider than r²SCAN's, as it was by 1.5 to 2 eV in our tests of three dioxides."], "caution": "Some of these results are doubtful; see the notes after them.", "values": {"magnetic_order": "ferromagnetic", "kind_of_order_is_decided_in_this_method": false, "net_moment_μB_per_formula_unit": 2.0, "magnetisation_T": 0.23, "site_moments_μB": {"Pu": 1.84, "O1": -0.07, "O2": -0.1}, "with_spin_orbit": {"sizes_of_spin_moments_μB": {"Pu": 1.67}, "net_spin_moment_μB_per_formula_unit": 1.86}, "without_it_on_the_same_k_points": {"sizes_of_spin_moments_μB": {"Pu": 1.84}, "net_spin_moment_μB_per_formula_unit": 2.0}, "list_of_orders": [{"order": "spins opposed in none of the Pu–Pu pairs at 4.02 Å, none at 5.45 Å and all at 6.62 Å", "energy_meV_per_magnetic_atom": -0.1}, {"order": "parallel spins", "energy_meV_per_magnetic_atom": 0}, {"order": "spins opposed in half of the Pu–Pu pairs at 4.02 Å, none at 5.45 Å and none at 6.62 Å", "energy_meV_per_magnetic_atom": 4.5}, {"order": "spins opposed in half of the Pu–Pu pairs at 4.02 Å, all at 5.45 Å and all at 6.62 Å", "energy_meV_per_magnetic_atom": 4.8}, {"order": "spins opposed in all of the Pu–Pu pairs at 4.02 Å, none at 5.45 Å and all at 6.62 Å", "energy_meV_per_magnetic_atom": 9.5}]}, "structure": {"cell": {"a": 6.615, "b": 5.45, "c": 5.921, "beta": 111.68}, "sites": [["Hg", "2a", 0, 0, 0], ["Pu", "2d", 0.5, 0, 0.5], ["O", "4e", 0.181, 0.1079, 0.3383], ["O", "4e", 0.4335, 0.7798, 0.8068]], "relaxed_in": "r²SCAN", "starting_structure": "a calculated one from the Alexandria database"}, "ground_state": {"method": "r²SCAN", "program": "dft", "energy_above_hull_meV_per_atom": 64}, "notes_on_the_results": {"notes": ["By their coarse meshes of k-points, the list's energies can be several meV off.", "The crystal's relaxation moved far from the starting structure.", "The magnetic order is undecided, since the lowest states are too close to rank with confidence. One of them has opposed spins and no net moment, and the values are for another. The pairs that O bridges at over 140° are Pu–O–Pu at 4.02 Å (146°).", "No state is clearly lower than this one, of those found from 16 collinear starts. The list's distances and energies, per Pu, are from rougher runs with fewer k-points, on the structure relaxed from parallel spins. With the full k-points, and relaxed only where that promised a gain, the best other state lies 0.1 meV per Pu lower. That is so slight that parallel spins are shown by convention. The gap depends on the order: in r²SCAN and on the same k-points, another state, with opposed spins and no net moment, has a gap that is 0.19 eV wider. The list leaves out further states, from +5.0 up."]}}